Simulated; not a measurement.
{"formula": "Er2HfS5", "space_group": "Pnma", "property": "point defect", "of": {"defect": "Al on Hf's site"}, "method": {"name": "HSE06 supercell at one k-point, with the atoms held where r²SCAN left them after a search in PBEsol, and corrected for its size", "program": "VASP 6.6.1, with our DFT code for the band gap and the permittivities, and pydefect 0.10.1 for the correction"}, "notes": ["Charges from +1 to −1 were calculated, in a supercell of 64 atoms whose images lie 10.5 Å apart. There, at one mean-value k-point, away from Γ, VASP relaxed ten defect structures with PBEsol, and then, with r²SCAN, the best at each charge that the defect held. A relaxation stops, often at its first step in the second functional, once it is predicted to gain under 4 meV more in the first or 8 meV in the second, and that gain is counted. One that runs out of steps may have up to 50 meV left. The size correction (after Kumagai and Oba) uses a static permittivity of 16.8 to 19.1 by axis.", "This Al has no valence electron left to give once the defect's charge is −1, so at +1 the further holes are on the host's atoms. Only the nearest neighbours are listed, so longer bonds may be left out.", "The remaining notes are on the crystal's structure and ground state.", "Er is calculated as trivalent, with its 4f electrons held in the core, so their moment and levels are left out. Its PAW file is pslibrary's, regenerated with an added f projector that was set by agreement with VASP.", "The gap in r²SCAN is typically 20 to 30% too narrow, by our tests.", "The ground state's values with spin–orbit coupling are our DFT code's without it, plus the changes that VASP finds in r²SCAN, since our DFT code can't add it with our PAW files that hold 4f electrons in the core."], "values": {"host_band_gap_eV": 2.08, "stable_charges": [1, -1], "transition_levels": [{"charges": "+1/-1", "above_valence_band_eV": 0.84, "below_conduction_band_eV": 1.24}]}, "structure": {"cell": {"a": 11.498, "b": 7.657, "c": 7.207}, "sites": [["Er", "8d", 0.1793, 0.003, 0.0191], ["Hf", "4c", 0.4951, 0.25, 0.0757], ["S", "4c", 0.2078, 0.25, 0.3081], ["S", "4c", 0.3193, 0.25, 0.8299], ["S", "4c", 0.497, 0.25, 0.4485], ["S", "8d", 0.0956, 0.036, 0.6598]], "relaxed_in": "r²SCAN", "starting_structure": "a calculated one from the Materials Project"}, "ground_state": {"method": "r²SCAN", "program": "our DFT code", "energy_above_hull_meV_per_atom": 25, "magnetic_order_without_4f_moments": "none"}, "notes_on_the_results": {"notes": ["VASP then ran HSE06 on four of the defect's structures and on the perfect cell, with the atoms held. Those are the states that were stable in r²SCAN or might become so, and the hybrid hasn't tested any other charge. The valence-band top is the perfect cell's highest level, moved by r²SCAN's step from its k-point to the true top, and the gap of 2.1 eV is HSE06's by our DFT code. These values leave out spin–orbit coupling, which narrows the ground state's gap by 0.05 eV. The 4f electrons of Er are held in the core, so any band edge, level or trapping that they would bring is left out.", "As the Fermi level rises through the gap, the defect's charge goes from +1 to −1. (+1/−1) lies 0.84 eV above the valence-band top and 1.24 eV below the conduction-band bottom. It takes more than one electron at once (negative U), and there the charge 0 lies 0.19 eV higher.", "Counting from the valence-band top, the study from r²SCAN's energies, in the same gap, has (+1/−1) at 0.79 eV.", "At a charge of −1, it has 6 S at 2.40 to 2.53 Å, where Hf had 7 S at 2.50 to 2.69 Å (of which 1 S is now 3.46 Å away), and lies 0.4 Å off the site. At a charge of +1, it has 6 S at 2.29 to 2.60 Å, where Hf had 7 S at 2.50 to 2.69 Å (of which 1 S is now 3.44 Å away), and lies 0.5 Å off the site, and one S atom has moved 1.3 Å off its site, and two S have formed a bond of 2.08 Å."], "on_the_method": {"known_error": "Only two deep acceptors' levels were checked, which were 0.06 and 0.13 eV deeper than measured."}}, "run_times": {"this_property": ["Our DFT code, r²SCAN single point (32 atoms, 18 k-points): 33 s on 4 vCPUs (Intel Xeon).", "Our DFT code, HSE06 single point (32 atoms, 18 k-points): 3.0 min on 32 vCPUs (Intel Xeon).", "Our DFT code, r²SCAN single point with band energies (32 atoms, 32 k-points, bands at 4 k-points): 16 s on 16 vCPUs (AMD EPYC).", "Our DFT code, r²SCAN DFPT Γ-point phonons, permittivity and Born charges with their ground state (32 atoms, 24 k-points, 144-point k-mesh for the field's response in a reduced basis): 31 min on 16 vCPUs (AMD EPYC).", "pydefect, finite-size charge corrections, 19 runs: 2 to 4 s each on 4 vCPUs (AMD EPYC), summing to 55 s.", "Its runs, timed or not, include those on the perfect crystal, and the semilocal search for the defect's structures."]}}